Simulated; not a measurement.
{"formula": "CsGdZnTeSe2", "space_group": "Cmcm", "property": "electric field gradients and quadrupole couplings", "method": {"name": "r²SCAN+rVV10", "program": "dft", "known_error": "In our tests on 74 crystals, none a known magnet or with a U, 83 quadrupole couplings lay typically 10% from the measured ones, but small ones can be far off, and in four salts with nearly degenerate d orbitals Fe's Mössbauer splittings were mostly 1.6 to 3 times too large."}, "notes": ["The gradients are for atoms at rest. Vzz is the tensor's principal value of largest size. A coupling is the size of eQVzz/h, for the isotope's tabulated quadrupole moment Q (Stone, IAEA, INDC(NDS)-0833, 2021).", "Spin–orbit coupling is left out, which can move the gradients at and beside Gd and Te. In our tests it moved some heavy elements' by next to nothing, and Bi's in Bi₂Se₃ by over half.", "The gradient at Gd is less sure than the known error says: in our tests on three metals, Gd's was 0.4 to 1.6 times the measured one.", "The gradients are those of the magnetic state, whose order, uneven filling of the orbitals or slight distortion can give a site a gradient or an asymmetry that the structure's symmetry forbids. Where it makes a site's atoms differ, the largest is given. An NQR line leaves out the hyperfine field of that order, which would split it.", "The remaining notes are on the crystal's structure and ground state.", "The gap in r²SCAN+rVV10 is typically 20 to 30% too narrow, by our tests.", "With spin–orbit coupling a gap in r²SCAN+rVV10 is usually too narrow, so it needn't be nearer the real one than the gap without.", "r²SCAN+rVV10 can choose the wrong magnetic order, or give one to a crystal that really has none."], "caution": "Some of these results are doubtful; see the notes after them.", "values": {"sites": {"Cs": {"Vzz_1e21_V_per_m2": -3.72, "asymmetry": 0.74, "isotope": "133Cs", "quadrupole_coupling_size_MHz": 0.308, "highest_NQR_line_MHz": 0.062}, "Gd": {"Vzz_1e21_V_per_m2": 9.87, "asymmetry": 0.43, "isotope": "155Gd", "quadrupole_coupling_size_MHz": 303, "highest_NQR_line_MHz": 156}, "Zn": {"Vzz_1e21_V_per_m2": -3.15, "asymmetry": 0.73, "Vzz_axis": "along c", "isotope": "67Zn", "quadrupole_coupling_size_MHz": 9.29, "highest_NQR_line_MHz": 2.57}, "Te": {"Vzz_1e21_V_per_m2": -14.2, "asymmetry": 0.88}, "Se": {"Vzz_1e21_V_per_m2": 16.3, "asymmetry": 0.1}}}, "structure": {"cell": {"a": 4.238, "b": 16.511, "c": 11.43}, "sites": [["Cs", "4c", 0, 0.238, 0.25], ["Gd", "4a", 0, 0, 0], ["Zn", "4c", 0, 0.5303, 0.25], ["Te", "4c", 0, 0.9279, 0.25], ["Se", "8f", 0, 0.3905, 0.5697]], "relaxed_in": "r²SCAN+rVV10", "starting_structure": "a calculated one from the Open Quantum Materials Database"}, "ground_state": {"method": "r²SCAN+rVV10", "program": "dft", "energy_above_hull_meV_per_atom": 18, "magnetic_order": "antiferromagnetic"}, "notes_on_the_results": {"notes": ["Where the asymmetry is near 1, Vzz's sign and axis say little.", "The remaining notes are on the crystal's structure and ground state.", "The ground state's band edges weren't searched for again with spin–orbit coupling, so its gap with that may be too wide."]}, "run_times": {"this_property": ["r²SCAN+rVV10 single point with electric field gradients (24 atoms, 72 k-points, spin-polarised): 3.2 min on 16 vCPUs (Intel Xeon)."]}}